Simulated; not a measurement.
{"formula": "Mn4(P4O13)(PO4)(P2O7)", "space_group": "P-1", "property": "Bader charges", "method": {"name": "r²SCAN+U (U = 1.7 eV on Mn), with Bader's analysis of the density", "program": "our DFT code", "known_error": "In our tests on over 100 crystals, our DFT code's and VASP's mean charges of an element differed by 0.01 e in the median, and by about 0.3 e at most, in perchlorates, where our DFT code's match a calculation with all the electrons."}, "notes": ["Sites are numbered by element in the order of the structure's list, and are given only where an element's atoms differ by 0.05 e or more.", "A Bader charge is not an oxidation state: in a salt it's usually smaller, and in an alloy it also counts how the atoms share the space.", "Our own script averages the atoms' charges, and gives any maximum of the density on a bond between two like atoms of a non-metal or metalloid to those atoms.", "The remaining notes are on the crystal's structure and ground state.", "In our tests on oxides, the gap in r²SCAN with a U missed measured ones by 0.5 eV on average, and was about as often too wide as too narrow.", "r²SCAN+U can choose the wrong magnetic order, or give one to a crystal that really has none."], "caution": "The crystal's structure or ground state is in some doubt; see the notes after the results.", "structure": {"cell": {"a": 10.01, "b": 10.479, "c": 10.591, "alpha": 110.22, "beta": 110.37, "gamma": 106.46}, "sites": [["Mn", "2i", 0.0002, 0.3881, 0.2423], ["Mn", "2i", 0.0142, 0.1617, 0.3912], ["Mn", "2i", 0.4904, 0.1163, 0.4243], ["Mn", "2i", 0.4996, 0.3259, 0.917], ["P", "2i", 0.2282, 0.681, 0.61], ["P", "2i", 0.2358, 0.48, 0.742], ["P", "2i", 0.2598, 0.0619, 0.5551], ["P", "2i", 0.2416, 0.1087, 0.9695], ["P", "2i", 0.2813, 0.2999, 0.2727], ["P", "2i", 0.3053, 0.8895, 0.0625], ["P", "2i", 0.2973, 0.5628, 0.2343], ["O", "2i", 0.0889, -0.01, 0.8236], ["O", "2i", 0.1184, 0.7213, 0.6767], ["O", "2i", 0.1367, 0.5316, 0.811], ["O", "2i", 0.1148, 0.4706, 0.1618], ["O", "2i", 0.1235, 0.7869, 0.9505], ["O", "2i", 0.1474, 0.3082, 0.3099], ["O", "2i", 0.1554, 0.9382, 0.568], ["O", "2i", 0.1252, 0.5655, 0.4401], ["O", "2i", 0.162, 0.0869, 0.425], ["O", "2i", 0.1394, 0.3267, 0.5992], ["O", "2i", 0.1884, 0.173, 0.0943], ["O", "2i", 0.3083, 0.6042, 0.6978], ["O", "2i", 0.3598, 0.2155, 0.7059], ["O", "2i", 0.329, 0.9517, 0.2251], ["O", "2i", 0.3464, 0.0347, 0.0322], ["O", "2i", 0.3423, 0.2442, 0.9694], ["O", "2i", 0.33, 0.5709, 0.1087], ["O", "2i", 0.3714, 0.4574, 0.2836], ["O", "2i", 0.3766, 0.016, 0.5063], ["O", "2i", 0.3661, 0.7125, 0.3758], ["O", "2i", 0.3653, 0.8226, 0.6527], ["O", "2i", 0.3809, 0.4977, 0.8714], ["O", "2i", 0.3977, 0.2693, 0.3717], ["O", "2i", 0.411, 0.8215, 0.0353]], "relaxed_in": "r²SCAN+U (U = 1.7 eV on Mn)", "starting_structure": "a calculated one from the Materials Project"}, "values": {"mean_charges_e": {"Mn": 2.02, "P": 3.89, "O": -1.47}, "charges_of_unlike_sites_e": {"Mn1": 2.13, "Mn2": 1.98, "Mn3": 1.99, "Mn4": 1.98, "O1": -1.47, "O2": -1.44, "O3": -1.36, "O4": -1.34, "O5": -1.36, "O6": -1.44, "O7": -1.52, "O8": -1.47, "O9": -1.39, "O10": -1.49, "O11": -1.59, "O12": -1.6, "O13": -1.45, "O14": -1.44, "O15": -1.59, "O16": -1.48, "O17": -1.45, "O18": -1.59, "O19": -1.43, "O20": -1.48, "O21": -1.46, "O22": -1.46, "O23": -1.52, "O24": -1.53}, "mean_basin_volumes_Å3": {"Mn": 7.7, "P": 2.8, "O": 15.1}}, "ground_state": {"method": "r²SCAN+U", "program": "our DFT code", "energy_above_hull_meV_per_atom": 21, "magnetic_order": "ferromagnetic", "kind_of_order_is_decided_in_this_method": false}, "notes_on_the_results": {"notes": ["The basins leave out 5% of the cell, where the density is under 0.001 electrons per bohr³.", "The remaining notes are on the crystal's structure and ground state.", "The magnetic order is undecided, since the lowest states are too close to rank with confidence.", "The gap depends on the order: in r²SCAN+U and on the same k-points, another state, with opposed spins and no net moment, has a gap that is 0.20 eV wider."]}, "run_times": {"this_property": ["Our DFT code, r²SCAN+U single point with Bader charges (70 atoms, 4×4×4 k-mesh, spin-polarised): 8.0 min on 16 vCPUs (AMD EPYC)."]}}